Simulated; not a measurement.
{"formula": "Sc4V2O9", "space_group": "P-3c1", "property": "phonon spectrum", "method": {"name": "harmonic phonons by finite displacements in r²SCAN+U", "program": "The DFT code for the forces and phonopy 4.13 for the interpolation, with our own scripts for the force constants and sums", "known_error": "In our tests of r²SCAN on magnetic insulators, mostly with a U, the highest optical frequency at Γ, without any longitudinal shift, was typically 1% from the measured one and at worst 35% (17 crystals), and the entropy, which lacks the spins' part, up to 22% too low (4)."}, "notes": ["The force constants are from frozen waves at 6 distinct wavevectors, on a superlattice that is at least 10 Å across.", "Its magnetic state has less symmetry than its space group, as has any distortion that comes with it, which can split modes, and where it makes two kinds of one named point, the softer is listed.", "The LO–TO splitting is from Born charges and ε∞ found by perturbation theory with PBEsol+U, on the crystal as relaxed in PBEsol+U, with a U of 2.4 eV on V, so the longitudinal modes and the highest frequency are less sure than the rest.", "The sums over the modes are given whether or not the crystal survives to each temperature, and leave out anharmonicity, thermal expansion and the spins' part.", "An instability between the calculated wavevectors could be missed, as could a weak one to a uniform strain.", "The Debye temperature is that of a Debye spectrum with the same mean frequency, and can lie far from the usual one, which rests on the sound waves.", "The dispersion's lines are in the reciprocal axes of the conventional cell, and run from Γ up to the wave that doubles the primitive cell. A point with * is interpolated, which is least sure for the lowest branches, and can make a real mode imaginary. At ζ = 0 the longitudinal modes have their shift for that direction. The moments make some equivalent directions unlike. Each line is only one of those, and its indices don't say which.", "The remaining notes are on the crystal's structure and ground state.", "In our tests on oxides, the gap in r²SCAN with a U missed measured ones by 0.5 eV on average, and was about as often too wide as too narrow.", "r²SCAN+U can choose the wrong magnetic order, or give one to a crystal that really has none."], "values": {"has_imaginary_modes": false, "highest_frequency_cm-1": 705, "optical_frequencies_at_gamma_cm-1": [71, 72, 85, 86, 149, 150, 161, 178, 187, 188, 198, 200, 211, 217, 222, 231, 232, 249, 249, 252, 254, 257, 264, 264, 271, 285, 286, 286, 297, 299, 299, 307, 307, 311, 316, 316, 318, 318, 328, 329, 340, 348, 349, 357, 359, 359, 368, 369, 374, 380, 391, 391, 392, 395, 396, 411, 412, 417, 418, 429, 429, 431, 431, 466, 481, 491, 491, 492, 492, 502, 503, 505, 506, 530, 532, 538, 538, 540, 540, 566, 591, 601, 659, 673, 678, 691, 700], "frequencies_at_zone_boundary_cm-1": {"A": [37, 37, 38, 38, 94, 94, 120, 120, 123, 123, 195, 195, 204, 204, 207, 207, 208, 208, 240, 240, 242, 242, 256, 256, 256, 256, 276, 276, 285, 285, 294, 294, 294, 294, 315, 315, 315, 315, 319, 319, 320, 320, 352, 352, 353, 353, 353, 353, 375, 375, 378, 378, 378, 378, 387, 387, 409, 409, 410, 410, 416, 416, 431, 431, 431, 431, 492, 492, 492, 492, 500, 500, 504, 504, 504, 504, 539, 539, 539, 539, 555, 555, 596, 596, 664, 664, 686, 686, 702, 702], "M": [125, 130, 139, 144, 150, 150, 154, 154, 155, 156, 166, 170, 181, 191, 195, 204, 204, 229, 235, 237, 242, 250, 257, 261, 262, 274, 276, 280, 287, 287, 288, 291, 294, 297, 299, 304, 306, 312, 313, 320, 323, 329, 332, 332, 341, 341, 345, 345, 352, 354, 372, 380, 382, 387, 391, 396, 404, 407, 410, 410, 418, 421, 438, 442, 446, 454, 464, 464, 469, 471, 472, 476, 484, 503, 503, 506, 508, 512, 582, 597, 598, 612, 618, 618, 641, 649, 656, 673, 674, 688], "L": [128, 128, 143, 143, 148, 148, 153, 153, 157, 157, 167, 167, 188, 189, 193, 194, 217, 217, 243, 244, 250, 250, 255, 256, 266, 266, 280, 280, 286, 286, 287, 288, 291, 291, 303, 303, 310, 310, 313, 314, 323, 323, 336, 336, 339, 339, 350, 350, 363, 364, 371, 371, 376, 376, 391, 392, 408, 409, 414, 414, 420, 420, 436, 436, 451, 451, 463, 463, 467, 467, 475, 475, 498, 498, 505, 505, 508, 508, 587, 587, 610, 610, 616, 616, 642, 642, 668, 668, 680, 680]}, "dispersion_cm-1": {"(ζ, 0, 0)": {"ζ = 0": [0, 0, 0, 72, 73, 85, 86, 150, 161, 164, 178, 187, 188, 198, 200, 211, 217, 222, 231, 248, 249, 252, 254, 257, 259, 264, 266, 271, 285, 286, 286, 297, 299, 302, 307, 307, 311, 316, 316, 318, 318, 329, 334, 340, 348, 349, 357, 359, 359, 369, 374, 380, 381, 391, 392, 395, 396, 407, 411, 412, 417, 418, 429, 431, 431, 466, 481, 484, 491, 491, 492, 502, 503, 505, 506, 530, 532, 538, 538, 540, 540, 566, 591, 601, 659, 673, 678, 688, 691, 700], "ζ = 1/4*": [63, 80, 104, 118, 125, 134, 153, 157, 163, 172, 176, 177, 181, 193, 200, 208, 212, 213, 225, 227, 243, 246, 253, 259, 265, 266, 271, 273, 284, 287, 292, 294, 301, 305, 305, 309, 313, 314, 316, 317, 323, 325, 326, 329, 335, 344, 347, 348, 362, 367, 377, 381, 381, 384, 386, 396, 402, 409, 416, 420, 428, 434, 443, 447, 451, 453, 456, 462, 476, 476, 484, 487, 492, 500, 502, 508, 518, 523, 564, 567, 574, 589, 606, 624, 651, 662, 672, 672, 685, 689], "ζ = 1/2": [125, 130, 139, 144, 150, 150, 154, 154, 155, 156, 166, 170, 181, 191, 195, 204, 204, 229, 235, 237, 242, 250, 257, 261, 262, 274, 276, 280, 287, 287, 288, 291, 294, 297, 299, 304, 306, 312, 313, 320, 323, 329, 332, 332, 341, 341, 345, 345, 352, 354, 372, 380, 382, 387, 391, 396, 404, 407, 410, 410, 418, 421, 438, 442, 446, 454, 464, 464, 469, 471, 472, 476, 484, 503, 503, 506, 508, 512, 582, 597, 598, 612, 618, 618, 641, 649, 656, 673, 674, 688]}, "(ζ, ζ, 0)": {"ζ = 0": [0, 0, 0, 71, 73, 85, 86, 149, 161, 165, 178, 187, 188, 198, 200, 211, 217, 222, 232, 248, 249, 252, 254, 257, 258, 264, 266, 271, 285, 286, 286, 297, 299, 302, 307, 307, 311, 316, 316, 318, 318, 329, 333, 340, 348, 349, 357, 359, 359, 369, 374, 380, 381, 391, 391, 395, 396, 407, 411, 412, 417, 418, 429, 431, 431, 466, 481, 484, 491, 491, 492, 502, 503, 505, 506, 530, 532, 538, 538, 540, 540, 566, 591, 601, 659, 673, 678, 688, 691, 700], "ζ = 1/3*": [126, 133, 135, 144, 148, 153, 156, 156, 158, 165, 166, 167, 183, 186, 189, 195, 209, 212, 241, 242, 245, 253, 253, 258, 260, 260, 261, 265, 268, 289, 289, 298, 304, 305, 307, 322, 322, 327, 328, 329, 331, 342, 344, 344, 352, 353, 355, 358, 360, 361, 364, 366, 372, 372, 381, 383, 398, 398, 402, 407, 425, 425, 431, 436, 441, 442, 445, 458, 460, 467, 472, 481, 490, 490, 499, 502, 502, 515, 599, 600, 611, 613, 614, 626, 653, 653, 663, 663, 663, 679], "ζ = 1/2": [125, 130, 139, 144, 150, 150, 154, 154, 155, 156, 166, 170, 181, 191, 195, 204, 204, 229, 235, 237, 242, 250, 257, 261, 262, 274, 276, 280, 287, 287, 288, 291, 294, 297, 299, 304, 306, 312, 313, 320, 323, 329, 332, 332, 341, 341, 345, 345, 352, 354, 372, 380, 382, 387, 391, 396, 404, 407, 410, 410, 418, 421, 438, 442, 446, 454, 464, 464, 469, 471, 472, 476, 484, 503, 503, 506, 508, 512, 582, 597, 598, 612, 618, 618, 641, 649, 656, 673, 674, 688]}, "(0, 0, ζ)": {"ζ = 0": [0, 0, 0, 71, 72, 85, 86, 149, 150, 161, 178, 187, 188, 200, 200, 211, 217, 222, 231, 232, 249, 249, 252, 254, 257, 264, 264, 271, 285, 286, 286, 299, 299, 307, 307, 311, 316, 316, 318, 318, 328, 329, 329, 348, 349, 357, 359, 359, 368, 369, 374, 380, 390, 391, 392, 394, 395, 396, 411, 412, 417, 418, 429, 429, 431, 431, 481, 491, 491, 492, 492, 502, 503, 505, 506, 530, 532, 538, 538, 540, 540, 565, 591, 601, 659, 670, 673, 687, 691, 700], "ζ = 1/4*": [19, 19, 49, 57, 57, 101, 101, 134, 140, 140, 191, 194, 195, 197, 204, 210, 213, 217, 234, 235, 247, 247, 253, 254, 261, 261, 264, 274, 282, 289, 290, 298, 298, 300, 309, 309, 316, 316, 318, 318, 326, 326, 339, 349, 349, 358, 358, 358, 371, 372, 372, 382, 385, 386, 386, 392, 402, 402, 413, 414, 415, 415, 430, 430, 431, 431, 486, 491, 491, 492, 492, 503, 503, 505, 505, 516, 538, 538, 540, 540, 544, 562, 593, 600, 661, 668, 680, 688, 692, 704], "ζ = 1/2": [37, 37, 38, 38, 94, 94, 120, 120, 123, 123, 195, 195, 204, 204, 207, 207, 208, 208, 240, 240, 242, 242, 256, 256, 256, 256, 276, 276, 285, 285, 294, 294, 294, 294, 315, 315, 315, 315, 319, 319, 320, 320, 352, 352, 353, 353, 353, 353, 375, 375, 378, 378, 378, 378, 387, 387, 409, 409, 410, 410, 416, 416, 431, 431, 431, 431, 492, 492, 492, 492, 500, 500, 504, 504, 504, 504, 539, 539, 539, 539, 555, 555, 596, 596, 664, 664, 686, 686, 702, 702]}}, "density_of_states": {"bin_width_cm-1": 40, "percent_of_modes": [0, 1, 2, 6, 8, 5, 10, 12, 11, 8, 8, 9, 7, 1, 3, 3, 5, 2]}, "mean_frequency_cm-1": 361, "mean_frequency_by_element_cm-1": {"Sc": 280, "V": 280, "O": 415}, "debye_temperature_of_the_mean_frequency_K": 693, "widest_gap_cm-1": 0, "zero_point_energy_meV_per_atom": 67.1, "vibrational_free_energy_meV_per_atom": {"50 K": 67, "100 K": 66, "200 K": 60, "298 K": 46, "600 K": -32, "1000 K": -192}, "vibrational_entropy_J_per_K_mol_atoms": {"50 K": 0.5, "100 K": 2.8, "200 K": 10.0, "298 K": 16.9, "600 K": 31.9, "1000 K": 44.1}, "isochoric_heat_capacity_J_per_K_mol_atoms": {"50 K": 1.4, "100 K": 6.2, "200 K": 14.8, "298 K": 19.2, "600 K": 23.2, "1000 K": 24.3}, "isochoric_specific_heat_at_298_K_J_per_g_K": 0.676, "mean_on_site_force_constant_N_per_m": {"Sc": 249, "V": 277, "O": 182}, "rms_displacement_along_one_axis_at_298_K_Å": {"Sc": 0.067, "V": 0.063, "O": 0.077}, "rms_displacement_along_one_axis_at_0_K_Å": {"Sc": 0.041, "V": 0.038, "O": 0.055}, "rms_displacement_by_axis_at_298_K_Å": {"Sc": {"c": 0.067, "perpendicular to c": 0.066}, "V": {"c": 0.063, "perpendicular to c": 0.063}, "O": {"c": 0.08, "perpendicular to c": 0.075}}}, "structure": {"cell": {"a": 5.242, "c": 14.108}, "sites": [["Sc", "4d", "1/3", "2/3", 0.0251], ["Sc", "4d", "1/3", "2/3", 0.3132], ["V", "4c", 0, 0, 0.1484], ["O", "6f", 0.2909, 0, 0.25], ["O", "12g", 0.0343, 0.3567, 0.9158]], "relaxed_in": "r²SCAN+U (U = 1 eV on V)", "starting_structure": "a calculated one from the Alexandria database"}, "ground_state": {"method": "r²SCAN+U", "program": "dft", "energy_above_hull_meV_per_atom": 48, "magnetic_order": "antiferromagnetic"}, "notes_on_the_results": {"notes": ["The optical frequencies at Γ are without the shift of the longitudinal modes, which takes none above the highest.", "The zone's boundary is listed only where a wave doubles the cell. The softest mode there has 41% of its kinetic energy on Sc, 35% on O and 24% on V, and moves the atoms mostly perpendicular to c.", "The spectrum has no gap wider than 6 cm⁻¹.", "The forces are those of its calculated antiferromagnetic order at 0 K."]}, "run_times": {"this_property": ["r²SCAN+U single point, 208 runs (spin-polarised): from 46 s (60 atoms, 36 k-points) to 6.3 min (120 atoms, 18 k-points) on 16 vCPUs (AMD EPYC), summing to 11 h.", "PBEsol+U single point, 2 runs (60 atoms, 16 k-points, spin-polarised): 36 to 42 s each on 4 vCPUs.", "PBEsol+U single point (60 atoms, 60 k-points, spin-polarised): 47 s on 16 vCPUs (AMD EPYC).", "PBEsol+U search for the lowest filling of the orbitals (60 atoms, 6 k-points, spin-polarised, light settings): 2.4 min on 16 vCPUs (AMD EPYC).", "PBEsol+U relaxation (60 atoms, 16 k-points, spin-polarised, 14 steps): 8.7 min on 4 vCPUs (Intel Xeon Platinum 8488C).", "PBEsol+U single point with band energies (60 atoms, 60 k-points, bands at 57 k-points, spin-polarised): 1.7 min on 16 vCPUs (AMD EPYC).", "PBEsol+U single point with band energies, 2 runs (60 atoms, 60 k-points, spin-polarised): 2.0 min (bands at 8 k-points) and 2.4 min (bands at 24 k-points) on 4 vCPUs (Intel Xeon 6975P-C).", "PBEsol+U DFPT permittivity and Born charges with their ground state (60 atoms, 24 k-points, 64-point k-mesh for the field's response in a reduced basis, spin-polarised): 15 min on one H100 GPU.", "phonopy, phonon spectrum and thermal properties from given force constants (30 atoms): 8 s on 4 vCPUs (AMD EPYC).", "phonopy, phonon density of states from given force constants (30 atoms): 4 s on 4 vCPUs (AMD EPYC).", "phonopy, phonon dispersion from given force constants (30 atoms): 2 s on 4 vCPUs (AMD EPYC).", "Together these used 179 vCPU-hours and 15 min of an H100."]}}